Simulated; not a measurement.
{"formula": "Sc2Rh3Ir3", "space_group": "Pmmm", "property": "optical response and colour of a metal", "method": {"name": "r²SCAN", "program": "dft", "known_error": "In our tests on 21 metals, its reflectance near 633 nm missed the measured one by 4 percentage points in the median, but by 19 to 28 in copper, TiN and AuAl₂, and in an earlier test by 38 in VN."}, "notes": ["The spectrum is that of independent particles, without local fields or spin–orbit coupling. The free electrons' damping isn't calculated, but taken as 0.1 eV. The transitions between bands are smeared by 0.1 eV, and their lifetimes, which would smooth peaks and dips, are left out.", "A reflectance is a flat surface's at normal incidence, and the colour is that of its mirror reflection in daylight. They and ε are means over polarisations. The film is free-standing and has that mean ε, and the sunlight is AM1.5G. The sphere is far smaller than the wavelength, and a value for a range is a mean over photon energy.", "The lowest plasmon is taken as the first energy at which ε₁ rises through zero with an ε₂ under 2, or under 5 if that zero is sharp. The strongest peak of energy loss can lie far higher. Over 8 eV ε₁ often grazes zero, so the plasmon can be many eV wide, and another zero could have counted. Its energy hasn't been tested against measurement."], "structure": {"cell": {"a": 3.9, "b": 3.937, "c": 7.771}, "sites": [["Sc", "2q", 0, 0, 0.2487], ["Rh", "1b", 0.5, 0, 0], ["Rh", "1d", 0.5, 0, 0.5], ["Rh", "1e", 0, 0.5, 0], ["Ir", "1g", 0, 0.5, 0.5], ["Ir", "2t", 0.5, 0.5, 0.2509]], "relaxed_in": "r²SCAN", "starting_structure": "a calculated one from the Alexandria database"}, "values": {"unscreened_plasma_energy_of_free_electrons_eV": 5.44, "least_unscreened_plasma_energy_over_polarisations_eV": 5.15, "polarisation_of_plasmon_and_onset": "none, as they are those of the mean ε", "lowest_plasmon_eV": 11.96, "interband_onset_eV": null, "reflectance_percent": {"450 nm": 50, "550 nm": 74, "633 nm": 75, "650 nm": 75}, "permittivity_at_633_nm": {"ε1": -22, "ε2": 28}, "interband_ε2": {"0.5 eV": 39, "0.75 eV": 46, "1 eV": 79, "1.25 eV": 71, "1.5 eV": 52, "2 eV": 27, "3 eV": 15, "5 eV": 10}, "plasmonic_quality_−ε1/ε2_at_633_nm": 0.76, "colour_CIELAB": {"L*": 88, "a*": -4, "b*": 17, "C*": 17}, "sunlight_absorbed_by_an_opaque_piece_percent": 29, "daylight_through_a_10_nm_film_percent": 19, "width_of_hyperbolic_range_eV": 0.0, "absorption_of_a_small_sphere_in_water_um2_per_um3": {"400 to 700 nm": 14, "700 to 1350 nm": 2.2}, "mean_interband_ε2_from_800_to_2500_nm": 60}, "ground_state": {"method": "r²SCAN", "program": "dft", "energy_above_hull_meV_per_atom": 6, "magnetic_order": "none"}, "notes_on_the_results": {"notes": ["The free electrons' plasma energy is 5.44 eV (5.6 along a, 5.2 along b and 5.6 along c). The mean ε₁ first rises through zero at 0.76 eV, but with an ε₂ of 54 that is too damped to count as a plasmon. The lowest zero that is sharp, or has little loss, is the plasmon at 11.96 eV.", "Up to 8 eV, the mean ε₂ of the transitions between bands has local peaks of 80 at 1.1 eV and 18 at 4.1 eV. It is already over 1 at 0.3 eV, the lowest energy that is looked at, so no onset is given. A clear window, in which it stays under 1 just above the plasmon, is looked for only where the plasmon lies under 5 eV.", "Between 0.5 and 5 eV, a small sphere of it in water absorbs with its most prominent peak at 2.68 eV, where its cross-section for each volume is 25 μm² per μm³ and ε is −4.4 + 11i for the polarisation that absorbs most. By 5 eV that cross-section has risen further, to 45. The sphere's plasmon needs ε₁ near −3.5 and a small ε₂.", "From 3.37 eV to 3.94 eV, ε₁ is negative for one polarisation and positive for another, and that is the widest of several such stretches. But to count as hyperbolic it has to be larger in size than ε₂ in both, and no such range is 0.05 eV wide. Within that stretch it comes nearest at 3.74 eV, where ε is −1.3 + 17i along a, −2.5 + 16i along b and 2.5 + 16i along c."]}, "run_times": {"this_property": ["r²SCAN single point with independent-particle optics (8 atoms, 486 k-points, 141 bands, k·p interpolation between the k-points): 2.3 min on 4 vCPUs (AMD EPYC)."]}}